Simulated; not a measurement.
{"material": "amorphous SiO₂/largely crystalline HfO₂ with an oxide layer of 75% Al and 25% Eu", "family": "dipole layers between amorphous silica and largely crystalline hafnia", "design": {"dopant": "Eu", "codopant": "Al", "share": 75}, "added_cations_1e14_per_cm2": {"Al": 5.44, "Eu": 1.81}, "method": "Learned potentials made this structure. NEP89 quenched the two films, and PET-MAD relaxed them, and then, with every mass set to 25 u, melted the middle of the stack at 5000 K, held it at 3200 K for 4.5 ps, cooled it to 1400 K in 9 ps and then to 100 K, and relaxed it. r²SCAN in VASP at 420 eV (PAW, Γ point, dipole correction) then relaxed it for up to 12 steps, towards 0.12 eV/Å. Atoms tagged 0 stayed where the potentials put them, and those tagged 2 moved as one body. A threshold shift is the vacuum step of a blank, which is the same stack with a layer of HfO₂, less this stack's. The learned potential is poor for open 4f shells, so it melted Y in place of Eu, and only the DFT relaxation tells the two apart. There Eu is trivalent, with its 4f electrons held in the core, so their levels are left out of the gap. Our DFT code has no PAW file of Eu, Gd or Yb with 4f in the core, so VASP calculated these cells. The undoped ones are our DFT code's.", "check_against_measurements": "This method missed its check: for six elements, differences between mean shifts were 0.32 V off, where 0.25 was allowed and predicting no change gives 0.44. That supports a large change's direction, and not its size. The other quantities are unchecked. Measured with Al alone, in other stacks: +40 mV for each 10¹⁴/cm² (Suarez-Segovia et al., IEEE Electron Device Letters), and +0.12 V for 0.56 nm of its oxide (Zheng et al., IEEE Transactions on Electron Devices, 2022). No measured shift was compared for Eu.", "limits": "There is no silicon channel, gate metal or fixed charge, and the layer was put at the interface by hand. The potentials have no explicit long-range electrostatics. PET-MAD's energies favour large dipoles more than r²SCAN's do, so it probably exaggerates differences between layers. The slab's free faces can set its gap. The melt's height is fixed by an assumed volume for each oxide, which the added thickness mostly repeats.", "note": "This is one small glass. Its step scatters from glass to glass by 0.6 to 1.2 V, depending on the layer, so only the mean of many is a prediction. A state's shares are of its weight inside VASP's PAW spheres, and another division would give other shares.", "zero_of_the_shifts": "The blank only adds HfO₂ to HfO₂, which should shift nothing, yet its vacuum step lies 0.26 ± 0.05 V from that of the stack with no layer, for an unknown cause. So the zero of these shifts is unsure by about that much, and those from the blank were mostly more negative than the measured ones.", "threshold_shift_of_all_cells_V": {"mean": 0.061, "standard_error": 0.088, "cells": 125, "mean_from_the_stack_with_no_layer": 0.329}, "r2SCAN": {"vacuum_step_hafnia_less_silica_eV": -1.733, "slab_gap_eV": 4.214, "highest_filled_state_shares": {"O": 0.89, "Si": 0.0, "Hf": 0.05, "Al": 0.01, "Eu": 0.05}, "lowest_empty_state_shares": {"O": 0.15, "Si": 0.0, "Hf": 0.84, "Al": 0.0, "Eu": 0.0}, "threshold_shift_V": -0.194, "largest_force_left_eV_per_angstrom": 0.098, "dopants": {"Al": {"effective_coordination_number": 4.03, "oxygen_bond_angstrom": 1.785, "share_of_its_oxygens_on_Si": 0.52, "share_of_its_oxygens_on_Hf": 0.43}, "Eu": {"effective_coordination_number": 5.44, "oxygen_bond_angstrom": 2.301, "share_of_its_oxygens_on_Si": 0.25, "share_of_its_oxygens_on_Hf": 0.67}}, "Si_O_Si_bridges": 41, "oxygens_on_one_Si": 14, "O_O_bonds": 0}, "structure_from_the_learned_potentials": {"cell_angstrom": [10.5, 10.5, 29.0], "elements": "O O O O Si O O Si Si Si O O Si O O O O Si Si O O O O O Si Si O Si O O O O O Si Si Si O Si Si Si Si O O O O O O Si O O O O O O O O O O Si Si Si O O Si O O Si O O O Si O O O O O Hf O O Hf O O O O Hf O O O O O O O Hf O Hf O Hf O O Hf O O Hf Hf Hf Hf O Hf Hf O O Hf O O Hf O O O O O O Hf Hf O Hf O O O O O Hf Hf Hf O O Hf O Hf O O Hf O O O O O O Al O O O Al O Al Al O Eu Eu O O O O Al Al", "tags": "10110100000110001001000101100101011111111000110110010101111011101001000121111222212212211111221112221112111221121212212121112112121222221221122211111111111111111111", "positions_angstrom": [[2.573, 6.41, 10.617], [8.428, 9.501, 7.635], [1.373, 2.535, 9.702], [10.433, 6.841, 13.392], [6.46, 1.243, 6.158], [6.633, 5.157, 14.257], [7.334, 5.438, 5.875], [0.918, 10.482, 6.672], [5.293, 10.36, 8.403], [8.407, 6.592, 6.334], [3.147, 2.494, 6.241], [9.083, 4.681, 13.008], [5.944, 8.928, 10.739], [2.041, 4.934, 6.212], [6.105, 4.55, 8.125], [6.341, 0.931, 7.751], [5.273, 10.241, 9.998], [0.314, 2.493, 8.485], [7.405, 8.448, 8.33], [1.632, 10.495, 10.307], [0.814, 1.424, 7.395], [8.409, 8.034, 5.503], [5.873, 8.886, 7.942], [4.873, 5.368, 10.215], [0.693, 5.272, 7.079], [7.009, 0.492, 12.205], [5.633, 1.35, 12.389], [3.574, 0.929, 6.286], [9.287, 2.164, 8.878], [5.076, 2.905, 10.262], [3.861, 0.274, 7.762], [8.539, 0.793, 16.11], [2.281, 0.068, 5.774], [0.619, 9.522, 9.475], [0.388, 7.349, 14.899], [0.023, 5.42, 12.563], [4.263, 6.14, 12.734], [1.11, 6.522, 9.941], [9.13, 1.128, 10.179], [7.677, 4.093, 13.525], [1.464, 1.537, 15.563], [7.872, 6.982, 7.826], [10.147, 10.115, 5.724], [5.003, 0.852, 5.488], [6.516, 9.454, 12.144], [0.62, 8.049, 10.072], [0.218, 3.897, 7.744], [5.387, 2.848, 11.876], [0.25, 9.536, 17.858], [9.927, 5.966, 6.308], [1.153, 6.205, 8.307], [4.774, 7.863, 10.873], [7.592, 0.254, 5.498], [2.268, 1.86, 12.127], [3.555, 4.084, 8.252], [7.652, 1.03, 10.781], [5.71, 6.212, 17.646], [6.799, 3.604, 12.254], [1.299, 1.465, 10.945], [6.264, 4.364, 6.493], [4.098, 6.427, 11.162], [9.654, 10.168, 9.719], [0.096, 5.681, 10.934], [4.898, 4.13, 9.166], [10.2, 1.563, 11.348], [6.743, 2.852, 6.044], [3.355, 4.049, 6.626], [1.277, 4.488, 12.951], [0.94, 9.397, 7.876], [4.732, 4.597, 5.938], [8.635, 9.6, 6.025], [7.282, 8.416, 9.941], [4.639, 9.596, 21.696], [5.657, 9.486, 17.713], [2.912, 9.525, 17.778], [3.221, 2.916, 17.714], [2.111, 4.719, 16.134], [7.408, 0.85, 23.456], [2.11, 9.594, 21.49], [0.868, 2.596, 23.078], [7.407, 7.852, 23.468], [8.491, 7.809, 19.825], [7.407, 4.345, 23.462], [4.964, 4.35, 23.505], [1.732, 9.662, 19.399], [4.964, 7.844, 23.507], [4.643, 2.598, 21.691], [5.928, 7.882, 19.622], [8.475, 0.874, 19.776], [8.487, 4.363, 19.847], [3.283, 4.359, 19.848], [8.194, 9.563, 17.855], [6.112, 2.597, 23.085], [9.886, 9.596, 21.699], [4.607, 4.445, 18.064], [9.592, 7.332, 15.921], [7.137, 2.702, 19.388], [4.966, 0.849, 23.507], [7.359, 6.105, 21.507], [6.111, 9.596, 23.088], [0.738, 4.119, 19.353], [0.697, 7.896, 19.698], [9.683, 0.743, 18.018], [0.862, 6.097, 23.081], [2.016, 2.526, 19.372], [9.735, 7.828, 18.18], [0.832, 1.637, 17.082], [3.524, 7.846, 21.976], [6.107, 6.097, 23.088], [8.516, 2.679, 17.771], [8.114, 0.629, 13.322], [8.772, 7.848, 21.989], [8.321, 6.082, 17.83], [7.357, 9.598, 21.503], [7.024, 6.193, 19.437], [4.641, 6.099, 21.688], [10.22, 4.35, 23.509], [0.28, 1.289, 14.503], [2.161, 7.85, 23.454], [3.231, 7.733, 19.706], [9.888, 6.1, 21.695], [1.853, 6.11, 19.434], [6.906, 9.689, 19.434], [0.647, 0.957, 19.527], [3.527, 4.348, 21.973], [1.132, 8.763, 15.076], [5.969, 1.03, 19.274], [2.114, 2.599, 21.49], [3.024, 5.826, 17.753], [2.161, 4.344, 23.447], [4.404, 7.868, 17.909], [3.529, 0.847, 21.973], [8.775, 4.349, 21.988], [10.221, 0.848, 23.508], [9.89, 2.6, 21.695], [0.866, 9.594, 23.08], [0.4, 6.196, 18.001], [8.778, 0.848, 21.985], [2.161, 0.845, 23.444], [6.081, 3.14, 17.431], [9.742, 4.49, 18.055], [2.111, 6.103, 21.494], [10.218, 7.845, 23.512], [7.363, 2.602, 21.501], [2.217, 2.907, 14.956], [6.988, 8.573, 15.438], [3.214, 0.844, 19.768], [9.079, 1.342, 14.506], [2.709, 0.468, 15.652], [0.205, 4.088, 16.428], [6.086, 0.958, 16.111], [2.418, 3.198, 13.183], [3.88, 8.064, 16.033], [2.571, 9.209, 15.932], [4.789, 5.036, 13.953], [7.997, 2.954, 14.736], [7.401, 6.677, 15.818], [4.394, 0.896, 17.543], [5.926, 4.414, 19.626], [4.257, 3.537, 12.921], [1.538, 6.267, 15.257], [4.107, 4.763, 15.531], [7.047, 9.972, 16.389], [7.268, 2.272, 16.342]]}, "structure_after_r2SCAN": {"cell_angstrom": [10.5, 10.5, 29.0], "elements": "O O O O Si O O Si Si Si O O Si O O O O Si Si O O O O O Si Si O Si O O O O O Si Si Si O Si Si Si Si O O O O O O Si O O O O O O O O O O Si Si Si O O Si O O Si O O O Si O O O O O Hf O O Hf O O O O Hf O O O O O O O Hf O Hf O Hf O O Hf O O Hf Hf Hf Hf O Hf Hf O O Hf O O Hf O O O O O O Hf Hf O Hf O O O O O Hf Hf Hf O O Hf O Hf O O Hf O O O O O O Al O O O Al O Al Al O Eu Eu O O O O Al Al", "tags": "10110100000110001001000101100101011111111000110110010101111011101001000121111222212212211111221112221112111221121212212121112112121222221221122211111111111111111111", "positions_angstrom": [[2.584, 6.434, 10.591], [8.428, 9.501, 7.635], [1.376, 2.564, 9.69], [10.614, 6.98, 13.123], [6.46, 1.243, 6.158], [6.722, 5.172, 14.006], [7.334, 5.438, 5.875], [0.918, 10.482, 6.672], [5.293, 10.36, 8.403], [8.407, 6.592, 6.334], [3.147, 2.494, 6.241], [9.138, 4.912, 12.854], [5.955, 8.947, 10.727], [2.041, 4.934, 6.212], [6.105, 4.55, 8.125], [6.341, 0.931, 7.751], [5.28, 10.26, 9.998], [0.314, 2.493, 8.485], [7.405, 8.448, 8.33], [1.663, 10.524, 10.291], [0.814, 1.424, 7.395], [8.409, 8.034, 5.503], [5.873, 8.886, 7.942], [4.863, 5.33, 10.251], [0.693, 5.272, 7.079], [7.067, 0.476, 12.188], [5.752, 1.416, 12.425], [3.574, 0.929, 6.286], [9.287, 2.164, 8.878], [5.105, 2.854, 10.185], [3.861, 0.274, 7.762], [8.838, 0.958, 15.819], [2.281, 0.068, 5.774], [0.649, 9.543, 9.472], [0.735, 7.563, 14.529], [0.109, 5.512, 12.38], [4.255, 6.227, 12.708], [1.141, 6.562, 9.887], [9.15, 1.127, 10.169], [7.784, 4.161, 13.253], [1.7, 1.748, 15.285], [7.872, 6.982, 7.826], [10.147, 10.115, 5.724], [5.003, 0.852, 5.488], [6.501, 9.464, 12.146], [0.674, 8.081, 10.08], [0.218, 3.897, 7.744], [5.5, 2.861, 11.77], [0.539, 9.737, 17.458], [9.927, 5.966, 6.308], [1.153, 6.205, 8.307], [4.801, 7.864, 10.799], [7.592, 0.254, 5.498], [2.37, 1.929, 12.04], [3.555, 4.084, 8.252], [7.664, 1.007, 10.743], [5.996, 6.393, 17.226], [6.943, 3.631, 11.984], [1.34, 1.493, 10.925], [6.264, 4.364, 6.493], [4.103, 6.456, 11.13], [9.683, 10.173, 9.722], [0.082, 5.684, 10.763], [4.898, 4.13, 9.166], [10.231, 1.574, 11.347], [6.743, 2.852, 6.044], [3.355, 4.049, 6.626], [1.343, 4.562, 12.748], [0.94, 9.397, 7.876], [4.732, 4.597, 5.938], [8.635, 9.6, 6.025], [7.303, 8.439, 9.944], [4.892, 9.786, 21.254], [5.967, 9.637, 17.298], [3.187, 9.66, 17.345], [3.442, 3.118, 17.344], [2.204, 4.927, 15.912], [7.661, 1.04, 23.014], [2.363, 9.784, 21.048], [1.121, 2.786, 22.636], [7.66, 8.042, 23.026], [8.752, 7.983, 19.402], [7.66, 4.535, 23.02], [5.217, 4.54, 23.062], [2.025, 9.829, 18.974], [5.217, 8.034, 23.065], [4.896, 2.788, 21.249], [6.186, 8.05, 19.205], [8.753, 1.035, 19.376], [8.738, 4.56, 19.429], [3.535, 4.576, 19.428], [8.491, 9.697, 17.466], [6.366, 2.787, 22.643], [10.139, 9.786, 21.257], [4.85, 4.641, 17.572], [9.992, 7.628, 15.606], [7.355, 2.898, 18.984], [5.219, 1.039, 23.065], [7.612, 6.295, 21.065], [6.364, 9.786, 22.646], [1.012, 4.276, 18.867], [0.971, 8.073, 19.263], [9.944, 0.906, 17.682], [1.116, 6.287, 22.639], [2.246, 2.681, 18.951], [10.042, 8.013, 17.774], [1.092, 1.906, 16.808], [3.778, 8.036, 21.534], [6.36, 6.287, 22.646], [8.743, 2.872, 17.404], [8.264, 0.561, 13.215], [9.025, 8.038, 21.547], [8.619, 6.28, 17.408], [7.61, 9.788, 21.061], [7.279, 6.378, 18.995], [4.895, 6.289, 21.246], [10.473, 4.54, 23.067], [0.523, 1.452, 14.234], [2.414, 8.04, 23.012], [3.496, 7.955, 19.305], [10.141, 6.29, 21.253], [2.145, 6.306, 19.026], [7.183, 9.832, 19.016], [0.918, 1.104, 19.169], [3.781, 4.538, 21.531], [1.504, 8.966, 14.572], [6.274, 1.19, 18.876], [2.367, 2.789, 21.048], [3.308, 6.102, 17.381], [2.414, 4.534, 23.005], [4.685, 8.033, 17.468], [3.783, 1.037, 21.531], [9.029, 4.539, 21.546], [10.474, 1.038, 23.065], [10.143, 2.79, 21.253], [1.119, 9.784, 22.638], [0.708, 6.337, 17.58], [9.031, 1.038, 21.543], [2.414, 1.035, 23.002], [6.289, 3.246, 17.017], [9.957, 4.672, 17.668], [2.365, 6.293, 21.052], [10.472, 8.035, 23.07], [7.616, 2.792, 21.059], [2.405, 3.146, 14.733], [7.309, 8.721, 15.024], [3.476, 1.018, 19.337], [9.326, 1.445, 14.184], [2.955, 0.695, 15.311], [0.283, 4.337, 15.953], [6.393, 1.075, 15.681], [2.554, 3.348, 12.967], [4.217, 8.282, 15.589], [2.902, 9.416, 15.49], [4.913, 5.108, 13.827], [8.214, 3.02, 14.387], [7.851, 6.809, 15.284], [4.677, 1.11, 17.116], [6.195, 4.601, 19.154], [4.394, 3.632, 12.77], [1.861, 6.454, 14.896], [4.305, 4.848, 15.425], [7.343, 10.103, 16.004], [7.537, 2.389, 15.994]]}, "run_times": ["melt and quench of 2 cells with the learned potential PET-MAD, 64 runs (164 atoms): 3,118 to 6,490 s each on 4 vCPUs (AMD EPYC).", "r²SCAN relaxation in VASP, 128 runs (164 atoms): 824 to 10,440 s each on 16 vCPUs (AMD EPYC, Intel Xeon).", "HSE06 single point in VASP, 4 runs (164 atoms): 1,146 to 2,116 s each on 16 vCPUs (AMD EPYC)."]}